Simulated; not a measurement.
{"formula": "AgScO2", "space_group": "R-3m", "property": "point defect", "of": {"defect": "N on O's site"}, "method": {"name": "HSE06 supercell at one k-point, with the atoms held where r²SCAN left them after a search in PBEsol, and corrected for its size", "program": "VASP 6.6.1, with our DFT code for the band gap and the permittivities, and pydefect 0.10.1 for the correction", "known_error": "Only two deep acceptors' levels were checked, which were 0.06 and 0.13 eV deeper than measured."}, "notes": ["Charges from +3 to −1 were calculated, in a supercell of 64 atoms whose images lie 9.7 Å apart. There, at one mean-value k-point, away from Γ, VASP relaxed 18 defect structures with PBEsol, and then, with r²SCAN, the best at each charge that the defect held. A relaxation stops, often at its first step in the second functional, once it is predicted to gain under 4 meV more in the first or 8 meV in the second, and that gain is counted. One that runs out of steps may have up to 50 meV left. The size correction (after Kumagai and Oba) uses a static permittivity of 8.4 to 14.1 by axis.", "Each charge's spin was chosen at a k-point that splits degenerate levels, and in PBEsol unless another came close there, so a higher one may be the true one. Only the nearest neighbours are listed, so longer bonds may be left out.", "The remaining notes are on the crystal's structure and ground state.", "r²SCAN puts Cu's and Ag's filled d levels too high, so such a compound's gap is typically 0.8 to 1.5 eV too narrow, and can close."], "caution": "Some of these results are doubtful; see the notes after them.", "structure": {"cell": {"a": 3.204, "c": 18.604}, "sites": [["Ag", "3a", 0, 0, 0], ["Sc", "3b", 0, 0, 0.5], ["O", "6c", 0, 0, 0.1116]], "relaxed_in": "r²SCAN", "starting_structure": "a calculated one from the Materials Project"}, "values": {"host_band_gap_eV": 3.51, "stable_charges": [1, 0, -1], "transition_levels": [{"charges": "+1/0", "above_valence_band_eV": 0.43, "below_conduction_band_eV": 3.08}, {"charges": "0/-1", "above_valence_band_eV": 1.14, "below_conduction_band_eV": 2.37}]}, "ground_state": {"method": "r²SCAN", "program": "our DFT code", "energy_above_hull_meV_per_atom": 0, "magnetic_order": "none"}, "notes_on_the_results": {"notes": ["VASP then ran HSE06 on three of the defect's structures and on the perfect cell, with the atoms held. Those are the states that were stable in r²SCAN or might become so, and the hybrid hasn't tested any other charge. The valence-band top is the perfect cell's highest level, moved by r²SCAN's step from its k-point to the true top, and the gap of 3.5 eV is HSE06's by our DFT code.", "As the Fermi level rises through the gap, the defect's charge goes from +1 to 0, then −1. (+1/0) lies 0.43 eV above the valence-band top and 3.08 eV below the conduction-band bottom. (0/−1) lies 1.14 eV above the valence-band top and 2.37 eV below the conduction-band bottom.", "Counting from the valence-band top, the study from r²SCAN's energies, in the same gap, has (+1/0) at 0.53 eV; (0/−1) at 1.15 eV.", "At a charge of −1, it has 1 Ag at 2.01 Å and 3 Sc at 2.08 Å, where O had 1 Ag at 2.08 Å and 3 Sc at 2.11 Å. At a charge of 0, with one unpaired electron and 70% of the atoms' spin on one N, it has 1 Ag at 1.99 Å and 3 Sc at 2.20 to 2.23 Å, where O had 1 Ag at 2.08 Å and 3 Sc at 2.11 Å. At a charge of +1, with two unpaired electrons and 70% of the atoms' spin on one N, it has 1 Ag at 1.94 Å and 3 Sc at 2.36 Å, where O had 1 Ag at 2.08 Å and 3 Sc at 2.11 Å.", "HSE06 often makes so wide a gap too narrow, by a few tenths of an eV or, in the widest, by over 2 eV, so levels may lie further from one edge or both than is given, and one just inside the true gap may be missed."]}, "run_times": {"this_property": ["Our DFT code, r²SCAN single point (4 atoms, 196 k-points): 5 s on 4 vCPUs (AMD EPYC).", "Our DFT code, HSE06 single point with band energies, 2 runs (4 atoms, 196 k-points): 13 s (bands at 1 k-point) and 21 s (bands at 2 k-points) on 16 vCPUs (AMD EPYC).", "Our DFT code, r²SCAN single point with band energies (4 atoms, 432 k-points, bands at 4 k-points): 6 s on 4 vCPUs (AMD EPYC).", "Our DFT code, r²SCAN DFPT Γ-point phonons, permittivity and Born charges with their ground state (4 atoms, 196 k-points, further k-points of its own for the field's response): 20 s on 4 vCPUs (AMD EPYC).", "pydefect, finite-size charge corrections, 23 runs: 2 to 4 s each on 4 vCPUs (AMD EPYC), summing to 68 s.", "Its runs, timed or not, include those on the perfect crystal, and the semilocal search for the defect's structures."]}}